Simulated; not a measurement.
{"formula": "KZn4As3", "space_group": "R-3m", "property": "relaxed structure and formation energy", "method": {"name": "r²SCAN", "program": "dft", "known_error": "On compounds other than oxides and halides in our tests, it missed measured formation enthalpies by 0.06 eV per atom and volumes by 1.6% on average. Its competing phases and elements may have used any of our builds. Put on one zero, their energies agreed within 0.13 meV per atom in nine of ten, but about one magnetic run in fifty ended in another state."}, "notes": ["A learned potential took the relaxation's first steps, and DFT finished it. No distortion of lower symmetry was looked for, except any that an order of spins or orbitals brings, so the crystal may be unstable against one.", "The hull is built from a list of measured and predicted phases of these elements, in the same method. Most of those were relaxed by a learned potential and then loosely by DFT, which in a few left the potential's cell as it was.", "A label such as Zn1 counts that element's sites, in the structure's order.", "The formation energy is relative to bcc K, hcp Zn and black As (not its usual form)."], "caution": "Some of these results are doubtful; see the notes after them.", "structure": {"cell": {"a": 4.159, "c": 34.926}, "sites": [["K", "3a", 0, 0, 0], ["Zn", "6c", 0, 0, 0.1969], ["Zn", "6c", 0, 0, 0.4147], ["As", "3b", 0, 0, 0.5], ["As", "6c", 0, 0, 0.2666]], "relaxed_in": "r²SCAN", "before_relaxation": {"source": "a calculated one from the Open Quantum Materials Database", "space_group": "R-3m", "cell": {"a": 4.204, "c": 34.99}, "sites": [["K", "3a", 0, 0, 0], ["Zn", "6c", 0, 0, 0.1971], ["Zn", "6c", 0, 0, 0.4145], ["As", "3b", 0, 0, 0.5], ["As", "6c", 0, 0, 0.2677]]}}, "values": {"formation_energy_eV_per_atom": -0.384, "energy_above_hull_meV_per_atom": 8, "cohesive_energy_eV_per_atom": 2.3, "band_gap_eV": 0.34, "gap_is_direct": true, "least_direct_gap_eV": 0.34, "density_g_per_cm3": 5.0, "volume_Å3_per_atom": 21.8, "magnetic_order": "none", "dimensions_of_bonding": 3, "is_polar": false, "nearest_neighbours_Å": {"Zn–As": 2.43, "K–As": 3.35}, "neighbours": {"K": "6 As at 3.35 Å [KAs₆ octahedron, angles 77 to 103°]", "Zn1": "4 As (1 at 2.43 and 3 at 2.62 Å) and 3 Zn at 3.08 Å [ZnAs₄ tetrahedron, angles 105 to 114°]", "Zn2": "4 As (3 at 2.45 and 1 at 2.98 Å) and 3 Zn at 3.08 Å [ZnAs₄ tetrahedron, uneven bonds, angles 102 to 116°]", "As1": "8 Zn (6 at 2.62 and 2 at 2.98 Å)", "As2": "4 Zn (1 at 2.43 and 3 at 2.45 Å) and 3 K at 3.35 Å"}, "shortest_distances_of_other_pairs_Å": {"K–Zn": 3.72}, "lowest_mixture_of_other_formulas": [{"formula": "K2Zn5As4", "space_group": "Cmcm", "share_of_atoms": 0.688, "formation_energy_eV_per_atom": -0.448, "structure_is_from": "the Materials Project"}, {"formula": "Zn3As2", "space_group": "I4_1/acd", "share_of_atoms": 0.312, "formation_energy_eV_per_atom": -0.221, "structure_is_from": "the Materials Project"}], "energy_above_that_mixture_meV_per_atom": -7}, "notes_on_the_results": {"notes": ["With a gap as narrow as this crystal's, r²SCAN can put the wrong valley lowest, as it does in Ge.", "Through its 4 As, Zn1 shares edges with 6 Zn, and corners with 12 Zn (Zn–As–Zn 105 to 180°). Through its 4 As, Zn2 shares edges with 3 Zn, and corners with 10 Zn (Zn–As–Zn 114 to 180°). That count leaves out K.", "The crystal lies 8 meV per atom above another structure of this formula, one from our own calculations in space group Cmcm. That structure has a formation energy of −0.392 eV per atom and 21.0 Å³ per atom, and is listed with 16 atoms in its primitive cell. On its own mesh of k-points, that structure's gap is 0.3 eV in r²SCAN (a full calculation, which looks between those k-points, may find it up to 1 eV narrower, or closed).", "The relaxed crystal is itself among the listed phases, one built by analogy with a form of KZn₄P₃.", "No moments survive from a start with parallel spins.", "The band gap is direct, at Γ.", "In r²SCAN, a gap as narrow as this crystal's is often half the real one, or less."]}, "run_times": {"relaxation_and_ground_state": ["The learned potential PET-MAD, first guess at the structure, which DFT may not use (8 atoms): 12 s on 4 vCPUs (AMD EPYC).", "r²SCAN single point, 5 runs (8 atoms): from 8 s (100 k-points, light settings) to 19 s (100 k-points, spin-polarised, light settings) on 4 vCPUs (Intel Xeon), summing to 69 s.", "r²SCAN relaxation (8 atoms, 98 k-points, 5 steps): 15 s on 4 vCPUs (Intel Xeon).", "r²SCAN single point with band energies, 2 runs (8 atoms, 128 k-points): 10 s (bands at 3 k-points) and 39 s (bands at 88 k-points) on 4 vCPUs (Intel Xeon).", "Together these used 9.7 vCPU-minutes."]}}